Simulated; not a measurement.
{"formula": "MgAs2O4", "space_group": "P4_2/mbc", "property": "band gap", "method": {"name": "HSE06, without phonons or spin–orbit coupling, but for the values that name the coupling", "program": "dft"}, "caution": "The crystal's structure or ground state is in some doubt; see the notes after the results.", "values": {"band_gap_eV": 4.16, "gap_type": "direct", "valence_top_at": "Γ", "conduction_bottom_at": "Γ", "least_direct_gap_eV": 4.16, "band_gap_with_spin_orbit_eV": 4.15}, "structure": {"cell": {"a": 8.304, "c": 5.684}, "sites": [["Mg", "4d", 0, 0.5, 0.25], ["As", "8h", 0.1709, 0.187, 0], ["O", "8g", 0.1838, 0.6838, 0.25], ["O", "8h", 0.1313, 0.3907, 0]], "relaxed_in": "r²SCAN", "starting_structure": "a calculated one from the Alexandria database"}, "ground_state": {"method": "r²SCAN", "program": "dft", "energy_above_hull_meV_per_atom": 0, "band_gap_eV": 3.36, "magnetic_order": "none"}, "notes_on_the_results": {"notes": ["The gap with spin–orbit coupling is HSE06's, less the 0.01 eV that the coupling takes from the gap in r²SCAN on this structure.", "The remaining notes are on the crystal's structure and ground state.", "Learned potentials relaxed some other structures of this formula and put them higher, and DFT didn't calculate them, so one may still be lower."], "on_the_method": {"known_error": "In our tests on crystals other than halides to which it gave 4 to 6 eV, HSE06 missed 14 measured band gaps by 0.4 eV on average, nearly always too narrow, and 28 edges of absorption by as much, either way."}}, "run_times": {"this_property": ["HSE06 single point (28 atoms, 16 k-points): 28 s on 16 vCPUs (AMD EPYC).", "r²SCAN+SOC single point with band energies (28 atoms, 24 k-points, with a search for the band edges over many further k-points): 24 s on 16 vCPUs (AMD EPYC).", "Together these used 14 vCPU-minutes.", "Of these, the runs added for a study of the band edges with spin–orbit coupling (methods run: r²SCAN+SOC) used 6.4 vCPU-minutes.", "A calculation may also rest on runs that weren't added for it."]}}